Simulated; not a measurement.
{"subject": "Diffusion of one V adatom on Pd(100)", "series": ["Adatoms on Pd(100), in which the adatom changes", "V adatoms on metals' fcc (100) faces, in which the substrate's metal changes"], "substrate": "The cell has Pd₈₀ and one adatom, in 10.96 × 10.96 Å at 90°, and is 23.2 Å high. It was cut from the fcc crystal (a = 3.875 Å in PBEsol), with close-packed rows along x, and its lowest 32 atoms are held. The clean slab was relaxed in each semilocal method, also from one random shake, which found nothing lower by over 0.02 eV. No other reconstruction was tried, whatever the real face does.", "method": {"PBEsol": "Plane-wave PAW in the DFT code, with a cutoff of 420 eV (the middle of a smooth one), 3 × 3 k-points centred on Γ, Gaussian smearing of 0.15 eV extrapolated to zero, and a dipole correction. Spin is collinear, with a free moment. Each site and saddle is converged to 0.03 eV/Å on DFT's own forces, and each saddle's DFT curvature along its path is negative or nearly zero, unless a doubt says otherwise. Forces had an SCF tolerance of 1e-6 eV an atom, which is looser than the default. Each energy had the default, and the program's search for lower electronic states. In a magnetic slab that search keeps the order of the slab's moments.", "r²SCAN+rVV10": "Converged in the same way at its own lattice constant (+0.4%), with a cutoff of 450 eV. Its points began at PBEsol's, and it had no search of its own for other sites or paths.", "RPBE": "Converged in the same way at its own lattice constant (+2.7%), with a cutoff of 420 eV. Its points began at PBEsol's, and it had no search of its own for other sites or paths.", "search": "The learned potential PET-OMat-S v1.0.0, corrected to this case's 18 PBEsol points, proposed the structures. From 5 unlike places it found 1 site and traced 1 path between sites, and 2 exchanges with one surface atom, of which DFT followed the lowest if it came within about 0.6 eV of the hops. Every energy here is DFT's, but which sites a saddle joins, and the stability of each point in other directions, rest on that corrected potential.", "left_out": "The energies have no zero-point or thermal part, and no spin–orbit coupling. The cell is neutral, and the surface has no defects but those named."}, "known_errors": ["Against 87 measured barriers on flat faces, mostly of metals, r²SCAN+rVV10's median error is 26% (0.08 eV), more often too high than too low, which misses our mark of 20%. Between cases that share an adatom or a substrate and differ by over 0.1 eV, it has the right order in 169 of 186 pairs, with a mean error of 47% of the mean difference. The measurements have errors too, and those of different laboratories sometimes differ severalfold. On the 67 that all three have, the median errors are 25% in r²SCAN+rVV10, 26% in PBEsol and 19% in RPBE.", "Against 26 measured adsorption energies of metal atoms, nearly all on metals, r²SCAN+rVV10's median error is 26% (0.53 eV; always guessing the measured median gives 15%), and it binds too strongly in 21. That misses our mark of 10%.", "A harder search from other starts, begun on another potential, was made for 24 random cases of this sort. It changed none of 31 barriers by over 0.03 eV, and 2 more had a value in only one of the searches. Rearranged structures are only met by chance, and it met one over 0.1 eV below the usual search's lowest in 1 of those cases. In one its lowest site was 1.6 eV (20%) higher.", "In 15 random cases on flat metals, two more layers with a finer k-mesh and more vacuum changed barriers by a mean of 0.01 eV (2% of their mean size) and at most 0.03 eV, and adsorption energies by a mean of 0.04 eV (1% or less of their mean size) and at most 0.14 eV. In 1 case the larger cell gave no barrier. In one more the two cells' lowest sites were unlike structures, 2.8 eV apart.", "In 11 random cases on flat metals, a wider cell changed barriers by a mean of 0.01 eV (3% of their mean size) and at most 0.07 eV, and adsorption energies by a mean of 0.04 eV (1% of their mean size) and at most 0.11 eV. In one more the two cells' lowest sites were unlike structures, 1.1 eV apart."], "meanings": "An adsorption energy is from the clean slab and the free atom, and is negative where the atom binds. A barrier for hopping is the highest saddle on the lowest route that was found from the adatom's lowest site to a copy of it, less that site's energy. A structure counts as rearranged, and not as a site, if an atom of the slab has left its place, or if the adatom lies over 2 Å below where it would touch the slab from above (by covalent radii). In an exchange the adatom takes a surface atom's place, and that atom becomes the adatom. Its barrier also counts from the lowest site.", "doubts": ["Some of these results are doubtful; see the notes after them."], "energies_eV": {"barrier for hopping, in the easiest direction": {"PBEsol": 1.603, "r²SCAN+rVV10": 1.076, "RPBE": 1.359}, "barrier for exchange with a surface atom": {"PBEsol": 0.209, "r²SCAN+rVV10": 0.08, "RPBE": 0.036}, "adsorption energy": {"PBEsol": -6.356, "r²SCAN+rVV10": -5.187, "RPBE": -5.095}, "adsorption energy in the rearranged structure": {"PBEsol": -6.834}}, "agreement_between_methods": ["The barrier for hopping spans 0.527 eV among these 3 methods, or 39% of their mean size.", "The adsorption energy spans 1.261 eV among these 3 methods, or 23% of their mean size.", "Of the easiest hop and exchange, exchange is lower in PBEsol, r²SCAN+rVV10 and RPBE.", "They agree on the sign of each energy that more than one of them gives."], "rates_per_second": {"about": "At 25, 100, 250 and 400 °C, for crossing one copy of that saddle from the site that its barrier counts from, by transition-state theory with no tunnelling or recrossing. Every method takes PBEsol's prefactors, which treat the adatom alone, on a held slab, as a quantum harmonic oscillator. The prefactors haven't been checked against measurements, and an error of 0.1 eV in a barrier changes a rate 49-fold at 25 °C and 5.6-fold at 400 °C.", "hopping, in the easiest direction": {"prefactor": "6.9e12, 6.8e12, 6.7e12, 6.6e12 (from vibrations of 5.7, 7.3 and 7.4 THz at the site, and 6.8 and 7.0 THz across the saddle)", "PBEsol": "5.5e-15, 1.5e-9, 2.4e-3, 6.6e0", "r²SCAN+rVV10": "4.5e-6, 2.0e-2, 2.9e2, 5.8e4", "RPBE": "7.3e-11, 3.0e-6, 5.4e-1, 4.4e2", "fastest_over_slowest": "8.1e8, 1.3e7, 1.2e5, 8.8e3"}, "exchange with a surface atom": {"prefactor": "6.9e12, 6.8e12, 6.7e12, 6.6e12 (assumed to be that for hopping in the easiest direction, so these rates may be tenfold off or more)", "note": "The barrier is under 3 kT from 25 °C in RPBE, and from 100 °C in r²SCAN+rVV10. The motion is then no longer by separate hops, and the rate is only a scale.", "PBEsol": "2.0e9, 1.0e10, 6.5e10, 1.8e11", "r²SCAN+rVV10": "3.1e11, 5.6e11, 1.1e12, 1.7e12", "RPBE": "1.7e12, 2.2e12, 3.0e12, 3.6e12", "fastest_over_slowest": "8.4e2, 2.2e2, 46, 20"}}, "routes_in_PBEsol": {"barrier for hopping, in the easiest direction": "Routes of this height span the whole plane. On the corrected potential one of them has 1 move, of 2.7 Å, and advances by (0.0, 2.7) Å.", "barrier for exchange with a surface atom": "On the corrected potential the Pd atom that is pushed out ends 3.3 Å from where the adatom was."}, "sites_and_saddles_in_PBEsol": {"lowest site": {"place": "a fourfold hollow", "nearest_neighbours_A": "4 Pd at 2.25, 1 Pd at 2.50", "height_over_the_clean_slab's_outermost_atom_A": 0.78, "most_displaced_atom_of_the_slab": "Pd, by 0.26 Å", "adatom's_Bader_charge_e": 1.07, "adatom's_Hirshfeld_moment_muB": 0.0, "change_in_the_work_function_eV": -0.22, "atoms_around_the_adatom_A": "V 0.00 0.00 0.00; Pd 1.52 -1.53 -0.65; Pd 1.53 1.53 -0.65; Pd -1.53 1.53 -0.65; Pd -1.53 -1.53 -0.65; Pd 0.00 0.00 -2.50; Pd 2.72 0.00 -2.64; Pd 0.00 2.72 -2.64; Pd 0.00 -2.73 -2.64; Pd -2.73 0.00 -2.64"}, "saddle of the hop": {"energy_over_the_lowest_site_eV": 1.603, "place": "a bridge", "nearest_neighbours_A": "2 Pd at 2.17", "height_over_the_clean_slab's_outermost_atom_A": 1.42, "most_displaced_atom_of_the_slab": "Pd, by 0.23 Å", "adatom's_Bader_charge_e": 0.96, "adatom's_Hirshfeld_moment_muB": -1.73, "cell's_moment_muB": 0.45, "change_in_the_work_function_eV": -0.54, "adatom's_rough_share_of_the_motion_along_the_path": 0.92, "atoms_around_the_adatom_A": "V 0.00 0.00 0.00; Pd 1.60 0.00 -1.46; Pd -1.60 0.00 -1.46; Pd 1.37 -2.71 -1.34; Pd -1.37 2.71 -1.34; Pd -1.37 -2.71 -1.34; Pd 1.37 2.71 -1.34; Pd 0.00 -1.36 -3.27; Pd 0.00 1.36 -3.27"}, "saddle of the exchange": {"energy_over_the_lowest_site_eV": 0.209, "nearest_neighbours_A": "1 Pd at 2.21, 1 Pd at 2.23, 1 Pd at 2.25, 1 Pd at 2.26, 1 Pd at 2.34", "height_over_the_clean_slab's_outermost_atom_A": 0.22, "most_displaced_atom_of_the_slab": "Pd, by 0.75 Å", "adatom's_Bader_charge_e": 1.13, "adatom's_Hirshfeld_moment_muB": 0.0, "change_in_the_work_function_eV": -0.03, "adatom's_rough_share_of_the_motion_along_the_path": 0.47, "atoms_around_the_adatom_A": "V 0.00 0.00 0.00; Pd -1.54 -1.56 0.26; Pd 0.25 0.23 -2.21; Pd -1.35 1.80 0.04; Pd 1.80 -1.36 0.03; Pd 1.66 1.65 -0.07; Pd -2.44 0.20 -1.97; Pd 0.22 -2.46 -1.98; Pd 0.21 2.91 -2.07; Pd 2.93 0.20 -2.07; Pd -2.51 -2.52 -2.09; Pd -4.03 -1.14 -0.19; Pd -1.12 -4.04 -0.19"}, "end of the exchange": {"nearest_neighbours_A": "1 Pd at 2.29, 1 Pd at 2.48, 2 Pd at 2.50, 1 Pd at 2.52, 1 Pd at 2.54, 1 Pd at 2.55", "height_over_the_clean_slab's_outermost_atom_A": -0.29, "most_displaced_atom_of_the_slab": "Pd, by 2.06 Å, with its neighbours 1 V at 2.29, 1 Pd at 2.62 Å", "place": "in the place of the atom that it pushed out", "adatom's_Bader_charge_e": 1.23, "adatom's_Hirshfeld_moment_muB": 0.0, "change_in_the_work_function_eV": -0.23, "atoms_around_the_adatom_A": "V 0.00 0.00 0.00; Pd -0.96 -0.97 1.84; Pd -1.36 -1.37 -1.55; Pd -1.38 1.34 -1.60; Pd 1.34 -1.38 -1.60; Pd 1.35 1.35 -1.64; Pd -0.01 2.52 0.35; Pd 2.52 -0.01 0.35; Pd -2.82 0.06 0.30; Pd 0.06 -2.83 0.30; Pd -0.02 -0.03 -3.56; Pd -2.72 -2.72 0.37; Pd 2.73 2.73 0.32; Pd -2.77 2.76 0.31; Pd 2.76 -2.77 0.31"}}, "clean_surface": {"work_function_eV": {"PBEsol": 5.24, "r²SCAN+rVV10": 5.14, "RPBE": 4.89}, "top_layer's_d_band_centre_from_the_Fermi_level_eV": {"PBEsol": {"Pd": -1.73}}, "largest_Hirshfeld_moment_of_an_atom_muB": {"PBEsol": 0.0, "r²SCAN+rVV10": 0.47, "RPBE": 0.32}}, "free_atom": {"moment_muB": {"PBEsol": 5.0, "r²SCAN+rVV10": 5.0, "RPBE": 5.0}, "has_fractional_occupations_in": ["PBEsol"], "note": "Each is that method's lowest state, while the real atom has 3 unpaired electrons (by ASE's table)."}, "notes_on_the_results": {"doubts": ["The search met a structure in which the atom has gone beneath the surface, or displaced or reacted with its atoms, and which is 0.48 eV lower in PBEsol. So any barriers are those of a metastable adatom. In PBEsol that structure is the exchange's end.", "For the lowest site and saddle of the exchange, the program warned in RPBE that it couldn't confirm the electronic state as the lowest.", "The clean slab is magnetic in r²SCAN+rVV10 (up to 0.47 μB on an atom) and RPBE (up to 0.32 μB on an atom), but not in PBEsol. That magnetism may be an error of the functional, which its values then carry."]}, "run_times": ["r²SCAN+rVV10 relaxation of a bulk metal in the DFT code (1 atoms): 9 s on 8 vCPUs (AMD EPYC).", "r²SCAN+rVV10 relaxation of a clean slab (80 atoms): 1,175 s on 16 vCPUs (AMD EPYC).", "PBEsol relaxation of a bulk metal in the DFT code (1 atoms): 7 s on 8 vCPUs (AMD EPYC).", "PBEsol relaxation of a clean slab, 2 runs (80 atoms): 53 to 284 s each on 16 vCPUs (AMD EPYC).", "search for sites and paths on the learned potential PET-OMat-S v1.0.0 (81 atoms): 81 s on 8 vCPUs (Intel Xeon).", "PBEsol single points that steer the search in the DFT code, 3 runs (81 atoms): 13 to 30 s each on one H100.", "search for sites and paths on the learned potential PET-OMat-S v1.0.0, corrected to the DFT points so far, 3 runs (81 atoms): 109 to 151 s each on 8 vCPUs (AMD EPYC, Intel Xeon).", "PBEsol points that settle a minimum, and its search for lower states, in the DFT code, 2 runs (81 atoms): 45 to 56 s each on one H100.", "PBEsol points that settle a saddle, and its search for lower states, in the DFT code, 2 runs (81 atoms): 58 s each on one H100.", "PBEsol single point of a clean slab, with the search for lower states, in the DFT code (80 atoms): 264 s on 16 vCPUs (AMD EPYC).", "PBEsol states of a free atom in the DFT code (1 atoms): 22 s on 8 vCPUs (AMD EPYC).", "PBEsol single points for the adatom's vibrations in the DFT code, 2 runs (81 atoms): 28 to 45 s each on one H100.", "r²SCAN+rVV10 single point of a clean slab, with the search for lower states, in the DFT code (80 atoms): 378 s on 16 vCPUs (AMD EPYC).", "r²SCAN+rVV10 states of a free atom in the DFT code (1 atoms): 68 s on 8 vCPUs (AMD EPYC).", "r²SCAN+rVV10 points that settle a minimum, and its search for lower states, in the DFT code (81 atoms): 56 s on one H100.", "r²SCAN+rVV10 points that settle a saddle, and its search for lower states, in the DFT code, 2 runs (81 atoms): 67 to 85 s each on one H100.", "RPBE relaxation of a bulk metal in the DFT code (1 atoms): 12 s on 8 vCPUs (AMD EPYC).", "RPBE relaxation of a clean slab, 2 runs (80 atoms): 61 to 484 s each on 16 vCPUs (AMD EPYC).", "RPBE single point of a clean slab, with the search for lower states, in the DFT code (80 atoms): 442 s on 16 vCPUs (AMD EPYC).", "RPBE states of a free atom in the DFT code (1 atoms): 31 s on 8 vCPUs (AMD EPYC).", "RPBE points that settle a minimum, and its search for lower states, in the DFT code (81 atoms): 65 s on one H100.", "RPBE points that settle a saddle, and its search for lower states, in the DFT code, 2 runs (81 atoms): 53 to 99 s each on one H100."]}